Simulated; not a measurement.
{"formula": "Ba4Nb3O10", "space_group": "I4/mmm", "property": "Bader charges", "method": {"name": "r²SCAN, with Bader's analysis of the density", "program": "our DFT code", "known_error": "In our tests on over 100 crystals, our DFT code's and VASP's mean charges of an element differed by 0.01 e in the median, and by about 0.3 e at most, in perchlorates, where our DFT code's match a calculation with all the electrons."}, "notes": ["Sites are numbered by element in the order of the structure's list, and are given only where an element's atoms differ by 0.05 e or more.", "A Bader charge is not an oxidation state: in a salt it's usually smaller, and in an alloy it also counts how the atoms share the space.", "Our own script averages the atoms' charges, and gives any maximum of the density on a bond between two like atoms of a non-metal or metalloid to those atoms.", "Electrons between the atoms, as in an electride, count as an atom's unless the density has a maximum there."], "structure": {"cell": {"a": 4.107, "c": 29.717}, "sites": [["Ba", "4e", 0, 0, 0.2972], ["Ba", "4e", 0, 0, 0.432], ["Nb", "2a", 0, 0, 0], ["Nb", "4e", 0, 0, 0.1379], ["O", "4c", 0, 0.5, 0], ["O", "4e", 0, 0, 0.0696], ["O", "4e", 0, 0, 0.2067], ["O", "8g", 0, 0.5, 0.138]], "relaxed_in": "r²SCAN", "starting_structure": "a calculated one from the Alexandria database"}, "values": {"mean_charges_e": {"Ba": 1.54, "Nb": 2.46, "O": -1.36}, "charges_of_unlike_sites_e": {"Nb1": 2.4, "Nb2": 2.49, "O1": -1.35, "O2": -1.34, "O3": -1.39, "O4": -1.35}, "mean_basin_volumes_Å3": {"Ba": 22.4, "Nb": 10.0, "O": 13.1}}, "ground_state": {"method": "r²SCAN", "program": "our DFT code", "energy_above_hull_meV_per_atom": 0, "magnetic_order": "none"}, "run_times": {"this_property": ["Our DFT code, r²SCAN single point with Bader charges (17 atoms, 400 k-points): 27 s on 4 vCPUs (AMD EPYC)."]}}